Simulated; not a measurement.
{"formula": "RbSnP2S7", "space_group": "C2", "property": "orbital make-up of the electronic states", "method": {"name": "r²SCAN+rVV10, with Löwdin's projections of the states", "program": "our DFT code", "known_error": "In our tests on 61 crystals, our DFT code and VASP agreed within 0.05 eV on a centre and 1 point on a share nine times in ten, but another choice of orbitals often changes a share by 10 to 60% of itself, and typically moves a centre by 0.1 eV, or by 0.3 for an early metal's d and 0.7 for a metal's p."}, "notes": ["Our DFT code projects the states on free atoms' orbitals, made orthogonal by Löwdin's method, and our own script averages over energy, so counts and shares are approximate.", "A shell's centre is the mean energy of the middle 80% of its filled states, over all its element's atoms, and its marks are the means around their 10% and 90% points. Its count includes its share of the bonds, so a formally empty shell has one too.", "Energies are from the valence-band top, and states are counted down to −17 eV. A shell may have gaps between its marks, so its centre is a mean and needn't be a level. Weight in a distant band can pull a mark far out, and the centre too.", "The shares of the highest filled and the lowest empty state are means over any states that are degenerate with them. Those within 0.3 eV can differ, since a flatter band nearby can outweigh that state.", "The rest of the states lies in shells that aren't named, such as most elements' outer s, or in no orbital, as between the atoms. Most metals' empty p shells aren't projected on, so their neighbours' counts and shares take in part of that weight.", "These states are calculated without spin–orbit coupling, which would split Rb 4p and Sn 5p.", "The remaining notes are on the crystal's structure and ground state.", "r²SCAN+rVV10 can choose the wrong magnetic order, or give one to a crystal that really has none."], "caution": "The crystal's structure or ground state is in some doubt; see the notes after the results.", "values": {"filled_shells": {"Rb 4p": {"electrons_per_atom": 6.0, "centre_eV": -11.34, "lower_mark_eV": -11.4, "upper_mark_eV": -11.3}, "Sn 5s": {"electrons_per_atom": 1.6, "centre_eV": -6.56, "lower_mark_eV": -11.4, "upper_mark_eV": -0.1}, "Sn 5p": {"electrons_per_atom": 1.7, "centre_eV": null, "lower_mark_eV": null, "upper_mark_eV": -2.9}, "P 3p": {"electrons_per_atom": 2.8, "centre_eV": null, "lower_mark_eV": null, "upper_mark_eV": -5.0}, "S 3p": {"electrons_per_atom": 4.5, "centre_eV": -3.57, "lower_mark_eV": -7.3, "upper_mark_eV": -1.8}}, "shares_within_0.3_eV_of_the_valence_band_top_percent": {"S 3p": 58, "Sn 5s": 30, "P 3p": 4, "Sn 5p": 1, "the rest": 7}, "shares_within_0.3_eV_of_the_conduction_band_bottom_percent": {"S 3p": 56, "Sn 5s": 31, "P 3p": 5, "Sn 5p": 1, "the rest": 7}, "shares_of_the_highest_filled_state_percent": {"S 3p": 61, "Sn 5s": 29, "P 3p": 3, "the rest": 6}, "shares_of_the_lowest_empty_state_percent": {"S 3p": 56, "Sn 5s": 32, "P 3p": 5, "Sn 5p": 1, "the rest": 7}}, "structure": {"cell": {"a": 8.852, "b": 10.077, "c": 6.363, "beta": 98.4}, "sites": [["Rb", "2a", 0, 0, 0], ["Sn", "2b", 0, 0.6102, 0.5], ["P", "4c", 0.1931, 0.2663, 0.5943], ["S", "2b", 0, 0.139, 0.5], ["S", "4c", 0.1333, 0.4223, 0.7632], ["S", "4c", 0.1729, 0.6498, 0.1946], ["S", "4c", 0.2083, 0.7997, 0.6666]], "relaxed_in": "r²SCAN+rVV10", "starting_structure": "a calculated one from the Alexandria database"}, "ground_state": {"method": "r²SCAN+rVV10", "program": "our DFT code", "energy_above_hull_meV_per_atom": 45, "magnetic_order": "antiferromagnetic"}, "notes_on_the_results": {"notes": ["Part of Sn 5p lies far down, among the s bands, which pull its lower mark down to −14.0 eV, and can pull its centre too, which comes out at −5.76 eV, so neither is given as a value.", "Part of P 3p lies far down, among the s bands, which pull its lower mark down to −14.3 eV, and can pull its centre too, which comes out at −8.81 eV, so neither is given as a value.", "The highest energy at which Rb 4p holds most of the states is −11.28 eV, and the next band begins 0.85 eV above that.", "The remaining notes are on the crystal's structure and ground state.", "The crystal's relaxation moved far from the starting structure.", "In r²SCAN+rVV10, a gap as narrow as this crystal's is often half the real one, or less."]}, "run_times": {"this_property": ["Our DFT code, r²SCAN+rVV10 single point with density of states (22 atoms, 4×4×4 k-mesh, 7×7×7 k-mesh for the density of states, spin-polarised): 4.3 min on 16 vCPUs (Intel Xeon)."]}}